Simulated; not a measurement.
{"formula": "SiC", "space_group": "F-43m", "property": "point defect", "of": {"defect": "interstitial Ru"}, "method": {"name": "r²SCAN supercell at one k-point, searched from several starting structures in PBEsol, corrected for its size, and set against HSE06's band edges, with the energies of the states that are stable or nearly so from a larger supercell of 144 atoms", "program": "VASP 6.6.1, with our DFT code for the band edges and the permittivity, and pydefect 0.10.1 for the correction", "known_error": "Twenty-nine levels of Ti to Cu, nearly all in tetrahedral semiconductors, were 0.2 eV from measured ones on average, but both in gaps of over 3.5 eV were 0.8 too high; formation energies were 0.5 eV off for Schottky and Frenkel pairs, nearly all in halides, and a like calculation of neutral oxygen vacancies was 0.8 eV off; those tests had no larger supercell and no 4d or 5d guest."}, "notes": ["Where Ru has a partly filled d or f shell, its levels are less sure, since r²SCAN misplaces such a shell.", "Each charge's spin was chosen at a k-point that splits degenerate levels, and in PBEsol unless another came close there, so a higher one may be the true one. Only its likeliest places were calculated, so a lower one may have been missed. Only the nearest neighbours are listed, so longer bonds may be left out.", "The remaining notes are on the crystal's structure and ground state.", "The gap in r²SCAN is typically 20 to 30% too narrow, by our tests."], "caution": "Some of these results are doubtful; see the notes after them.", "structure": {"cell": {"a": 4.356}, "sites": [["Si", "4a", 0, 0, 0], ["C", "4c", 0.25, 0.25, 0.25]], "relaxed_in": "r²SCAN", "starting_structure": "a measured one from the Crystallography Open Database"}, "values": {"host_band_gap_eV": 2.23, "stable_charges": [2, 1, 0], "further_charges_may_be_stable": true, "transition_levels": [{"charges": "+2/+1", "above_valence_band_eV": 1.99, "below_conduction_band_eV": 0.24}, {"charges": "+1/0", "above_valence_band_eV": null, "below_conduction_band_eV": null}], "formation_energy_with_fermi_level_at_valence_band_top_eV": {"+2": 4.96, "+1": 6.95, "0": null}, "formation_energy_with_fermi_level_in_mid_gap_eV": 7.19, "growth_for_these_energies": {"favours_the_defect": "most", "chemical_potentials_from_elements_at_0_K_eV": {"Ru": -0.72}, "in_equilibrium_with": ["elemental C", "solid RuSi from the Materials Project"]}, "unpaired_electrons": {"+2": 0, "+1": 1}}, "ground_state": {"method": "r²SCAN", "program": "our DFT code", "energy_above_hull_meV_per_atom": 0, "magnetic_order": "none"}, "notes_on_the_results": {"notes": ["Charges from +4 to −2 were calculated, in a supercell of 72 atoms whose images lie 9.7 Å apart. There, at one mean-value k-point, away from Γ, VASP relaxed 27 defect structures with PBEsol, and then, with r²SCAN, the best at each charge that the defect held. A relaxation stops, often at its first step in the second functional, once it is predicted to gain under 4 meV more in the first or 8 meV in the second, and that gain is counted. One that runs out of steps may have up to 50 meV left. The size correction (after Kumagai and Oba) uses a static permittivity of 9.8.", "Aligned by the mean electrostatic potential, HSE06's valence-band top lies 0.50 eV below r²SCAN's, and its conduction-band bottom 0.01 eV above r²SCAN's, whose gap is 1.72 eV with the supercell's settings. Unless it is said below, a deep level stays put while those edges move, so its depth changes by that edge's shift.", "With r²SCAN, VASP also relaxed the states that are stable or nearly so in a larger supercell, of 144 atoms whose images lie 12.7 Å apart, and corrected them likewise. That changed their energies by −0.11 eV at +2, −0.09 eV at +1, −0.18 eV at 0, −0.06 eV at −1 and −0.05 eV at −2. The results include those changes, while the structures, the relaxation that follows a capture and any other state's energy are the first cell's. Counting from the valence-band top, the first cell alone gave (+2/+1) at 1.97 eV; (+1/−1) unsettled at 2.17 eV. A still larger cell might move the formation energy by up to as much again, either way.", "The level (+1/0) isn't given: a further electron may well be held like the one before it, but this method can't show how deeply. Whatever that state's energy, the charges +1 and −1 cross 2.19 eV above the valence-band top and 0.04 eV below the conduction-band bottom, so the donor level is at least that deep. At a charge of +1 the electron has a wide orbital made of the band's own states, so that electron's energy is counted from the conduction-band bottom, and moves with it from r²SCAN to HSE06.", "At a charge of +2, it has 4 Si at 2.15 Å and 6 C at 2.21 Å. At a charge of +1, with one unpaired electron and 30% of the atoms' spin on one Ru, it has 4 Si at 2.16 Å and 6 C at 2.22 Å. At a charge of −1, with one unpaired electron and 52% of the atoms' spin on one Ru, it has 4 C at 2.06 to 2.18 Å and 6 Si at 2.22 to 2.38 Å.", "From its element at 0 K, whatever else that would form, it costs 0.72 eV less.", "The following capture's numbers are only for information, and aren't settled, since a carrier has a wide orbital, which so small a cell confines. At a charge of +1 the defect can capture a hole from the valence-band top, which frees 1.99 eV. The atoms then move, by 0.3 amu^½ Å in mass-weighted distance, and give 0.14 eV to phonons, so the emission peaks at 1.84 eV. Of that relaxation, 0.09 eV is the correction for the cell's size, mostly for the ions' polarisation beyond it. The motion and its forces are only those within the cell. They relax too little within the cell for the phonons' energy to be told from noise, but by a classical estimate the band is 0.20 eV wide at half its height at 300 K. As it came, that energy is 82 meV, for a Huang–Rhys factor of 1.7, which is only for information. The two states' parabolas cross 6.0 eV up, which is the classical barrier to capture without light. Any error in HSE06's gap passes into these energies.", "These further numbers aren't settled. By r²SCAN's own states, at +4, +3, +2, +1, 0, −1 and −2, (+1/0) lies 0.08 eV inside the conduction band. A carrier in a wide orbital is counted from its band edge there, and moves with it from r²SCAN to HSE06. The energy of so spread an electron depends on the cell. At its one k-point, the perfect crystal's lowest empty level lies 0.70 eV above the conduction-band bottom.", "Whether a charge more negative than 0 is stable isn't known, since that turns on an energy that this method can't give.", "These numbers aren't settled, and are only for information. With the Fermi level at the valence-band top, the formation energy came out at 9.13 eV or less at a charge of 0, 11.33 eV at −1 and 13.82 eV at −2. A bound isn't a run's energy, but that of the next charge with a weakly bound carrier added.", "With the Fermi level at the valence-band top, the formation energy is 7.68 eV at a charge of +4 and 7.04 eV at +3. By these runs those charges are never stable, and in a larger cell the defect may not keep them.", "This defect has settled charges or levels only in r²SCAN, so no other functional confirms them.", "Across a series of dopants between the atoms in this crystal, r²SCAN, HSE06 and DD-RSH-CAM agree on the trend of the levels that all three give as values. Among 9 dopants, 35 pairs of those levels have the same charges and lie at least 5% of the gap apart in some functional, and all three put 35 of these pairs in the same order. That leaves out any level that one of them doesn't settle, on which they may agree less. On whether a dopant can turn positive, negative, both or neither anywhere in the gap, they agree for 9 of the 9 whose stable charges all three give."]}, "run_times": {"this_property": ["Our DFT code, r²SCAN single point (2 atoms, 432 k-points): 3 s on 4 vCPUs (AMD EPYC).", "Our DFT code, HSE06 single point with band energies (2 atoms, 432 k-points, bands at 1 k-point): 4 s on 16 vCPUs (AMD EPYC).", "Our DFT code, r²SCAN single point with band energies (2 atoms, 10×10×10 k-mesh, bands at 4 k-points): 3 s on 4 vCPUs (AMD EPYC).", "Our DFT code, r²SCAN DFPT Γ-point phonons, permittivity and Born charges with their ground state (2 atoms, 432 k-points, further k-points of its own for the field's response): 5 s on 4 vCPUs (AMD EPYC).", "pydefect, finite-size charge corrections, 35 runs: 2 to 3 s each on 4 vCPUs, summing to 96 s.", "Its runs, timed or not, include those on the perfect crystal, and any on an element, but not those behind its hull of competing phases."]}}